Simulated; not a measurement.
{"formula": "BaBiTaO6", "space_group": "P-31c", "property": "refractive index and optical absorption", "method": {"name": "r²SCAN by independent particles, moved to HSE06's gap, without excitons, local fields, phonons or spin–orbit coupling", "program": "dft", "known_error": "In our tests on 54 crystals with direct gaps over 1.2 eV, it missed the refractive index measured below the gap by 3% on average, while Abbe numbers were about a quarter too high, and absorption near the edge was often only half the measured."}, "notes": ["If p, d or f levels of Bi form a band edge, spin–orbit coupling mixes them, which can brighten a weak or forbidden transition, though not one that parity forbids, and can shrink the spread between polarisations.", "The onsets share the error of HSE06's gap. In our tests on 25 oxides of early transition metals to which it gave 2 to 4 eV, HSE06 missed the measured gap, mostly an edge of absorption, by 0.4 eV on average, and was usually too wide.", "The remaining notes are on the crystal's structure and ground state.", "The gap in r²SCAN is typically 20 to 30% too narrow, by our tests."], "structure": {"cell": {"a": 5.516, "c": 11.36}, "sites": [["Ba", "2b", 0, 0, 0], ["Bi", "2c", "1/3", "2/3", 0.25], ["Ta", "2d", "2/3", "1/3", 0.25], ["O", "12i", 0.0144, 0.3977, 0.6493]], "relaxed_in": "r²SCAN", "starting_structure": "a calculated one from the Alexandria database"}, "values": {"refractive_index_at_long_wavelengths": 2.02, "electronic_permittivity": 4.09, "refractive_index_at_589_nm": 2.11, "refractive_index_at_589_nm_by_polarisation": {"across c": 2.18, "along c": 1.95}, "birefringence_at_long_wavelengths": 0.177, "birefringence_at_589_nm": 0.224, "abbe_number": 15, "onset_of_direct_absorption_at_1_per_μm_eV": 3.15, "onset_above_band_gap_eV": 0.19, "onset_of_direct_absorption_at_10_per_μm_eV": 3.84, "direct_absorption_at_589_nm_per_μm": 0, "efficiency_of_an_ideal_solar_cell_0.5_μm_thick_by_direct_absorption_percent": 3.2}, "ground_state": {"method": "r²SCAN", "program": "dft", "energy_above_hull_meV_per_atom": 50, "magnetic_order": "none"}, "notes_on_the_results": {"notes": ["Every transition is moved up by 0.92 eV, which makes the least direct gap 3.00 eV, as in HSE06. The band gap in HSE06 is 2.96 eV, and without phonons nothing is absorbed between the two.", "The transition across r²SCAN's least direct gap, at Γ, is weak: its Kane energy 2|p|²/m is 0.19 eV, as a mean over polarisations (0.00 across c and 0.58 along c). The first transition at that point whose mean Kane energy is 1 eV or more lies 0.80 eV higher.", "Some polarisation reaches 1 per μm at 3.06 eV, and at 3.15 eV all of them do, a spread of 0.09 eV. By axis, it is first reached at 3.15 eV across c and 3.06 eV along c.", "Up to 10 eV, the mean ε₂, smoothed, has peaks of 4.3 at 4.3 eV, 5.8 at 7.6 eV and 4.0 at 9.1 eV.", "Sunlight (AM1.5G) offers 2.1 mA/cm² above the band gap of 2.96 eV, of which a film 500 nm thick on a mirror, with no reflection at its front, absorbs 1.3. With only the radiative loss of a perfect absorber with that gap, a film's efficiency would be 3.2%."]}, "run_times": {"this_property": ["HSE06 single point with band energies (18 atoms, 32 k-points, bands at 2 k-points): 31 s on 16 vCPUs (AMD EPYC).", "r²SCAN single point with independent-particle optics, 2 runs (18 atoms, 75 k-points): 17 s (1 k-point for the optics, 48 empty bands) and 11 min (81 empty bands) on 4 vCPUs (AMD EPYC).", "Together these used 53 vCPU-minutes."]}}